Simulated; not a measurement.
{"formula": "K2Cu2HgCl6", "space_group": "C2/m", "property": "relaxed structure and formation energy", "method": {"name": "r²SCAN+rVV10", "program": "dft"}, "notes": ["A learned potential took the relaxation's first steps, and DFT finished it. No distortion of lower symmetry was looked for, except any that an order of spins or orbitals brings, so the crystal may be unstable against one.", "The values with spin–orbit coupling rest on a further run, with no atom moved. All the others leave it out.", "The hull is built from a list of measured and predicted phases of these elements, in the same method. Most of those were relaxed by a learned potential and then loosely by DFT, which in a few left the potential's cell as it was.", "In our tests the cohesive energies of 22 transition metals missed by 0.4 eV per atom on average, and a compound carries its elements' errors in proportion.", "A label such as Cl1 counts that element's sites, in the structure's order.", "The formation energy is relative to bcc K, fcc Cu, solid Hg and Cl₂ molecules.", "Our list of phases has no other structure of this formula, so none was compared.", "r²SCAN binds monovalent Cu in halides too weakly against divalent Cu and the metal, by 0.3 to 0.5 eV for each Cu atom in our tests against measurement. So it makes the real CuCl, CuBr and CuI unstable, and halides with less Cu too stable.", "r²SCAN+rVV10 puts Cu's and Ag's filled d levels too high, so such a compound's gap is typically 1 to 2 eV too narrow, and can close."], "caution": "Some of these results are doubtful; see the notes after them.", "values": {"formation_energy_eV_per_atom": -1.265, "energy_above_hull_meV_per_atom": 53, "cohesive_energy_eV_per_atom": 2.97, "band_gap_eV": 0.65, "gap_is_direct": true, "least_direct_gap_eV": 0.65, "density_g_per_cm3": 3.65, "volume_Å3_per_atom": 25.57, "magnetic_order": "none", "formation_energy_with_spin_orbit_eV_per_atom": -1.261, "band_gap_with_spin_orbit_eV": 0.64, "least_direct_gap_with_spin_orbit_eV": 0.64, "dimensions_of_bonding": 3, "is_polar": false, "nearest_neighbours_Å": {"Cu–Cl": 2.2, "Hg–Cl": 2.65, "K–Cl": 3.08}, "neighbours": {"K": "7 Cl (5 at 3.08 to 3.24 and 2 at 3.71 Å) and 1 Cu at 3.72 Å [3 more Cl at 4.04 to 4.09 Å]", "Cu": "3 Cl (1 at 2.20 and 2 at 2.23 Å) and 1 Cu at 2.59 Å [CuCl₃, with angles of 107 and 124°]", "Hg": "6 Cl (4 at 2.65 and 2 at 2.78 Å) [HgCl₆ octahedron, angles 84 to 96°]", "Cl1": "1 Cu at 2.20 Å, 1 Hg at 2.78 Å and 3 K (1 at 3.08 and 2 at 3.71 Å)", "Cl2": "1 Cu at 2.23 Å, 1 Hg at 2.65 Å (Cu–Cl–Hg 126°) and 2 K at 3.14 and 3.24 Å"}, "lowest_mixture_of_other_formulas": [{"formula": "K2Cu2Cl5", "space_group": "Ima2", "share_of_atoms": 0.818, "formation_energy_eV_per_atom": -1.447, "structure_is_from": "Alexandria"}, {"formula": "HgCl", "space_group": "I4/mmm", "share_of_atoms": 0.182, "formation_energy_eV_per_atom": -0.738, "structure_is_from": "the Materials Project"}], "energy_above_that_mixture_meV_per_atom": 53}, "structure": {"cell": {"a": 12.635, "b": 7.162, "c": 7.16, "beta": 119.72}, "sites": [["K", "4i", 0.2326, 0, 0.7023], ["Cu", "4i", 0.4486, 0, 0.2922], ["Hg", "2a", 0, 0, 0], ["Cl", "4i", 0.2491, 0, 0.1468], ["Cl", "8j", 0.0574, 0.2494, 0.3084]], "relaxed_in": "r²SCAN+rVV10", "before_relaxation": {"source": "a calculated one from the Alexandria database", "space_group": "C2/m", "cell": {"a": 12.728, "b": 7.344, "c": 7.492, "beta": 120.02}, "sites": [["K", "4i", 0.2283, 0, 0.7007], ["Cu", "4i", 0.4533, 0, 0.2925], ["Hg", "2a", 0, 0, 0], ["Cl", "4i", 0.2512, 0, 0.1379], ["Cl", "8j", 0.0576, 0.2491, 0.3061]]}}, "notes_on_the_results": {"notes": ["With a gap as narrow as this crystal's, r²SCAN+rVV10 can put the wrong valley lowest, as it does in Ge.", "Through its 3 Cl, Cu shares corners with 3 Hg. Through its 6 Cl, Hg shares corners with 6 Cu. That count leaves out K.", "No lower state came from starting with parallel or opposed spins.", "The band gap is direct, at Γ."], "on_the_method": {"known_error": "On compounds with a large volume per atom in our tests, it missed measured formation enthalpies by 0.06 eV per atom and volumes by 1.7% on average. Its competing phases and elements may have used any of our builds. Put on one zero, their energies agreed within 0.13 meV per atom in nine of ten, but about one magnetic run in fifty ended in another state."}}, "run_times": {"relaxation_and_ground_state": ["The learned potential PET-MAD, first guess at the structure, which DFT may not use (11 atoms): 21 s on 4 vCPUs (Intel Xeon).", "r²SCAN+rVV10 single point, 4 runs (11 atoms): from 10 s (48 k-points, light settings) to 36 s (48 k-points, spin-polarised, light settings) on 4 vCPUs (Intel Xeon), summing to 90 s.", "r²SCAN+rVV10 single point, 2 runs (11 atoms): 5 s (144 k-points) and 13 s (192 k-points) on 16 vCPUs (Intel Xeon).", "r²SCAN+rVV10 relaxation (11 atoms, 72 k-points, 6 steps): 14 s on 16 vCPUs (Intel Xeon).", "r²SCAN+rVV10 single point with band energies, 2 runs (11 atoms, 96 k-points): 4 s (bands at 15 k-points) and 8 s (bands at 141 k-points) on 16 vCPUs.", "r²SCAN+rVV10+SOC single point with band energies (11 atoms, 48 k-points, bands at 11 k-points): 17 s on 16 vCPUs (Intel Xeon).", "Together these used 24 vCPU-minutes."]}}